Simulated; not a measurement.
{"formula": "Tm6UO12", "space_group": "R-3", "property": "point defect", "of": {"defect": "Mg on Tm's site"}, "method": {"name": "HSE06 supercell at one k-point, with the atoms held where r²SCAN left them after a search in PBEsol, and corrected for its size", "program": "VASP 6.6.1, with our DFT code for the band gap and the permittivities, and pydefect 0.10.1 for the correction", "known_error": "Only two deep acceptors' levels were checked, which were 0.06 and 0.13 eV deeper than measured; it binds localised holes less deeply than our study in r²SCAN, by up to 2 eV in the widest gaps."}, "notes": ["Charges from +3 to −1 were calculated, in a supercell of 76 atoms whose images lie 9.8 Å apart. There, at one mean-value k-point, away from Γ, VASP relaxed 17 defect structures with PBEsol, and then, with r²SCAN, the best at each charge that the defect held. A relaxation stops, often at its first step in the second functional, once it is predicted to gain under 4 meV more in the first or 8 meV in the second, and that gain is counted. One that runs out of steps may have up to 50 meV left. The size correction (after Kumagai and Oba) uses a static permittivity of 13.9 to 15.1 by axis.", "This Mg has no valence electron left to give once the defect's charge is −1, so at +1 the further holes are on the host's atoms. Only the nearest neighbours are listed, so longer bonds may be left out.", "The remaining notes are on the crystal's structure and ground state.", "Tm is calculated as trivalent, with its 4f electrons held in the core, so their moment and levels are left out. Its PAW file is pslibrary's, regenerated with an added f projector that was set by agreement with VASP.", "Tm's empty 4f level may really lie below the conduction band, and narrow the gap.", "Where empty 5f levels set the gap, that in r²SCAN can be far narrower than a hybrid functional's, and we haven't tested it against measurement.", "With spin–orbit coupling a gap in r²SCAN is usually too narrow, so it needn't be nearer the real one than the gap without.", "The ground state's values with spin–orbit coupling are our DFT code's without it, plus the changes that VASP finds in r²SCAN, since our DFT code can't add it with our PAW files that hold 4f electrons in the core."], "caution": "Some of these results are doubtful; see the notes after them.", "structure": {"cell": {"a": 9.787, "c": 9.18}, "sites": [["Tm", "18f", 0.0356, 0.2499, 0.6403], ["U", "3a", 0, 0, 0], ["O", "18f", 0.029, 0.2187, 0.3964], ["O", "18f", 0.0331, 0.1976, 0.8851]], "relaxed_in": "r²SCAN", "starting_structure": "a calculated one from the Open Quantum Materials Database"}, "values": {"host_band_gap_eV": 3.72, "stable_charges": [1, -1], "transition_levels": [{"charges": "+1/-1", "above_valence_band_eV": 1.18, "below_conduction_band_eV": 2.54}]}, "ground_state": {"method": "r²SCAN", "program": "our DFT code", "energy_above_hull_meV_per_atom": 0, "magnetic_order_without_4f_moments": "none"}, "notes_on_the_results": {"notes": ["VASP then ran HSE06 on four of the defect's structures and on the perfect cell, with the atoms held. Those are the states that were stable in r²SCAN or might become so, and the hybrid hasn't tested any other charge. The valence-band top is the perfect cell's highest level, moved by r²SCAN's step from its k-point to the true top, and the gap of 3.7 eV is HSE06's by our DFT code. These values leave out spin–orbit coupling, which narrows the ground state's gap by 0.18 eV. The 4f electrons of Tm are held in the core, so any band edge, level or trapping that they would bring is left out.", "As the Fermi level rises through the gap, the defect's charge goes from +1 to −1. (+1/−1) lies 1.18 eV above the valence-band top and 2.54 eV below the conduction-band bottom. It takes more than one electron at once (negative U), and there the charge 0 lies 0.29 eV higher.", "Counting from the valence-band top, the study from r²SCAN's energies, in the same gap, has (+1/0) unsettled at 0.93 eV; (0/−1) at 1.23 eV. That study's energy at a charge of 0 isn't plain r²SCAN's, whose self-interaction tends to spread a carrier. The trapped hole's energy is taken from its orbital, as calculated in the same structure without that carrier.", "At a charge of −1, it has 6 O at 2.09 to 2.44 Å, where Tm had 6 O at 2.17 to 2.30 Å. At a charge of +1, it has 6 O at 1.97 to 2.45 Å, where Tm had 6 O at 2.17 to 2.30 Å, and lies 0.4 Å off the site, and one O atom has moved 0.9 Å off its site, and two O have formed a bond of 1.54 Å.", "At a charge of +1, HSE06 leaves a force of 1.1 eV/Å, net of any in the perfect cell, on an atom, so that state might gain up to some tenths of an eV by relaxing. With self-interaction taken out, the study in r²SCAN traps a hole 1.23 eV from the valence-band top, at a charge of 0. Methods can differ by half an eV or more on such a carrier, even on one structure.", "Much of the conduction-band bottom lies on U, whose 5f levels r²SCAN misplaces, so the defect's levels are less sure than usual.", "HSE06 often makes so wide a gap too narrow, by a few tenths of an eV or, in the widest, by over 2 eV, so levels may lie further from one edge or both than is given, and one just inside the true gap may be missed.", "The remaining notes are on the crystal's structure and ground state.", "The ground state's band edges weren't searched for again with spin–orbit coupling, so its gap with that may be too wide."]}, "run_times": {"this_property": ["Our DFT code, r²SCAN single point (19 atoms, 54 k-points): 11 s on 4 vCPUs (AMD EPYC).", "Our DFT code, HSE06 single point with band energies (19 atoms, 54 k-points, bands at 1 k-point): 93 s on 16 vCPUs (AMD EPYC).", "Our DFT code, r²SCAN single point with band energies (19 atoms, 100 k-points, bands at 4 k-points): 16 s on 4 vCPUs (AMD EPYC).", "Our DFT code, r²SCAN DFPT Γ-point phonons, permittivity and Born charges with their ground state (19 atoms, 81 k-points, 200-point k-mesh for the field's response in a reduced basis): 10 min on 16 vCPUs (AMD EPYC).", "pydefect, finite-size charge corrections, 29 runs: 2 to 3 s each on 4 vCPUs, summing to 68 s.", "Its runs, timed or not, include those on the perfect crystal, and the semilocal search for the defect's structures."]}}